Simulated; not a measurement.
{"formula": "Li3Mn2ZrSe6", "space_group": "C2/m", "property": "band gap", "method": {"name": "HSE06, without phonons or spin–orbit coupling", "program": "dft", "known_error": "In our tests HSE06 and r²SCAN disagreed on which magnets are half-metals, as on Co₂MnSi and Co₂FeSi, and we have no test of one spin's gap against measurement."}, "notes": ["HSE06 exaggerates a metal's splitting of the spins, and can make a half-metal of one that really has no such gap, or no moments.", "The calculation keeps the crystal's symmetry, so it could miss a gap that needs orbitals or charges to order, or atoms to pair.", "The remaining notes are on the crystal's structure and ground state.", "Without a U, r²SCAN can turn an insulating sulfide or selenide with moments into a metal, as r²SCAN did GaV₄S₈ in our tests, though most such metals had no gap in HSE06 either.", "r²SCAN can give a metal moments that are too large, or that the real one lacks, and can choose the wrong order."], "values": {"band_gap_eV": 0.0, "gap_of_one_spin_eV": 1.91}, "structure": {"cell": {"a": 6.57, "b": 11.446, "c": 6.744, "beta": 108.73}, "sites": [["Li", "2a", 0, 0, 0], ["Li", "4g", 0, 0.3328, 0], ["Mn", "4h", 0, 0.1663, 0.5], ["Zr", "2d", 0, 0.5, 0.5], ["Se", "4i", 0.2448, 0, 0.7406], ["Se", "8j", 0.2492, 0.3321, 0.7385]], "relaxed_in": "r²SCAN", "starting_structure": "a calculated one from the Alexandria database"}, "ground_state": {"method": "r²SCAN", "program": "dft", "energy_above_hull_meV_per_atom": 21, "band_gap_eV": 0.0, "magnetic_order": "ferromagnetic"}, "notes_on_the_results": {"notes": ["It is a half-metal in HSE06: the minority spin has a gap of 1.91 eV, with the Fermi level about 0.4 eV above the gap's lower edge.", "In r²SCAN it is a half-metal too.", "The remaining notes are on the crystal's structure and ground state.", "The ground state's Fermi level lies about 0.4 eV below a gap of about 0.5 eV, with 1 hole between them for every 12 atoms."]}, "run_times": {"this_property": ["HSE06 single point with band energies, 2 runs (12 atoms, 4×4×4 k-mesh, bands at 9 k-points, spin-polarised): 94 s to 2.0 min each on 16 vCPUs (Intel Xeon).", "PBEsol+U single point, 2 runs (12 atoms, 18 k-points, spin-polarised): 8 s each on 4 vCPUs (Intel Xeon).", "PBEsol+U search for the lowest filling of the orbitals (12 atoms, 18 k-points, spin-polarised, light settings): 7 s on 4 vCPUs (Intel Xeon).", "Together these used 59 vCPU-minutes."]}}